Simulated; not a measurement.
{"formula": "C17H15BrO2S", "space_group": "P-1", "property": "band gap", "method": {"name": "HSE06, without phonons or spin–orbit coupling, but for the values that name the coupling", "program": "dft", "known_error": ""}, "notes": ["HSE06's band edges were sought on its k-mesh, at points where the ground state's bands lie at or near their edges, and where its own levels pointed to a narrower gap. So a place that symmetry doesn't fix is usually taken from those bands, and is only rough.", "Coordinates of k are in the reciprocal axes of the conventional cell."], "values": {"band_gap_eV": 3.55, "gap_type": "indirect, but nearly direct", "valence_top_at": "near k = (0.47, 0.42, 0.58)", "conduction_bottom_at": "zone-boundary point k = (0.5, 0.5, 0)", "least_direct_gap_eV": 3.58, "least_direct_gap_at": "near k = (0.5, 0.46, 0.25)", "band_gap_with_spin_orbit_eV": 3.55}, "structure": {"cell": {"a": 7.523, "b": 9.625, "c": 10.95, "alpha": 75.27, "beta": 80.81, "gamma": 67.88}, "sites": [["C", "2i", 0.0096, 0.3289, 0.1778], ["C", "2i", 0.0255, 0.4336, 0.3655], ["C", "2i", 0.0559, 0.3065, 0.3012], ["C", "2i", 0.0467, 0.2036, 0.1229], ["C", "2i", 0.1379, 0.1547, 0.3621], ["C", "2i", 0.1301, 0.0523, 0.1842], ["C", "2i", 0.1765, 0.0283, 0.3086], ["C", "2i", 0.2605, 0.8973, 0.4064], ["C", "2i", 0.2689, 0.9515, 0.5096], ["C", "2i", 0.3027, 0.9683, 0.7255], ["C", "2i", 0.342, 0.8805, 0.6332], ["C", "2i", 0.3749, 0.9014, 0.8433], ["C", "2i", 0.434, 0.3129, 0.6822], ["C", "2i", 0.4414, 0.3252, -0.0036], ["C", "2i", 0.4763, 0.3417, 0.2167], ["C", "2i", 0.4546, 0.7245, 0.6643], ["C", "2i", 0.4856, 0.7454, 0.8748], ["H", "2i", 0.0177, 0.4551, 0.6994], ["H", "2i", 0.053, 0.5552, 0.8763], ["H", "2i", 0.0829, 0.5659, 0.555], ["H", "2i", 0.1582, 0.4181, 0.4042], ["H", "2i", 0.1533, 0.9579, 0.14], ["H", "2i", 0.2112, 0.0881, 0.7049], ["H", "2i", 0.3416, 0.971, 0.9136], ["H", "2i", 0.3565, 0.4471, -0.0128], ["H", "2i", 0.3484, 0.3048, 0.6145], ["H", "2i", 0.3513, 0.2683, 0.9762], ["H", "2i", 0.3871, 0.4624, 0.1961], ["H", "2i", 0.3719, 0.4251, 0.7075], ["H", "2i", 0.4386, 0.6872, 0.0761], ["H", "2i", 0.4465, 0.2207, 0.7659], ["H", "2i", 0.5096, 0.3462, 0.4053], ["O", "2i", 0.1943, 0.1088, 0.4827], ["O", "2i", 0.2121, 0.7039, 0.2946], ["S", "2i", 0.3286, 0.705, 0.3926], ["Br", "2i", 0.0227, 0.7555, 0.0463]], "relaxed_in": "r²SCAN+rVV10", "starting_structure": "a measured one from the Crystallography Open Database"}, "ground_state": {"method": "r²SCAN+rVV10", "program": "dft", "energy_above_hull_meV_per_atom": 201, "band_gap_eV": 2.9, "magnetic_order": "none"}, "notes_on_the_results": {"notes": ["At their nearest, the two edges' k-points lie 0.24 Å⁻¹ apart.", "Spin–orbit coupling doesn't change the gap in r²SCAN on this structure, and so is taken not to change HSE06's.", "The remaining notes are on the crystal's structure and ground state.", "Its volume ends 6% smaller than in the measured structure from which it began. The calculation leaves out thermal and zero-point expansion."]}, "run_times": {"this_property": ["HSE06 single point with band energies (72 atoms, 12 k-points, bands at 8 k-points): 41 s on 32 vCPUs (AMD EPYC).", "r²SCAN single point, 2 runs (72 atoms): 6 s (18 k-points) and 66 s (60 k-points) on 16 vCPUs.", "r²SCAN single point with band energies, 3 runs (72 atoms, 18 k-points): from 16 s (bands at 66 k-points) to 28 s (bands at 30 k-points) on 16 vCPUs, summing to 68 s.", "r²SCAN+SOC single point with band energies (72 atoms, 18 k-points, with a search for the band edges over many further k-points): 73 s on 16 vCPUs (Intel Xeon).", "Together these used 79 vCPU-minutes.", "Of these, the runs added for a study of the band edges with spin–orbit coupling (methods run: r²SCAN, r²SCAN+SOC) used 57 vCPU-minutes.", "A calculation may also rest on runs that weren't added for it."]}}